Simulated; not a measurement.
{"formula": "MgRu5Ga6", "space_group": "Immm", "property": "Bader charges", "method": {"name": "r²SCAN, with Bader's analysis of the density", "program": "our DFT code", "known_error": "In our tests on over 100 crystals, our DFT code's and VASP's mean charges of an element differed by 0.01 e in the median, and by about 0.3 e at most, in perchlorates, where our DFT code's match a calculation with all the electrons."}, "notes": ["Sites are numbered by element in the order of the structure's list, and are given only where an element's atoms differ by 0.05 e or more.", "A Bader charge is not an oxidation state: in a salt it's usually smaller, and in an alloy it also counts how the atoms share the space.", "Our own script averages the atoms' charges, and gives any maximum of the density on a bond between two like atoms of a non-metal or metalloid to those atoms.", "Electrons between the atoms, as in an electride, count as an atom's unless the density has a maximum there."], "structure": {"cell": {"a": 4.267, "b": 6.152, "c": 12.691}, "sites": [["Mg", "2a", 0, 0, 0], ["Ru", "2d", 0.5, 0, 0.5], ["Ru", "4i", 0, 0, 0.3302], ["Ru", "4j", 0.5, 0, 0.1492], ["Ga", "4h", 0, 0.2217, 0.5], ["Ga", "8l", 0, 0.2646, 0.1753]], "relaxed_in": "r²SCAN", "starting_structure": "a calculated one from the Alexandria database"}, "values": {"mean_charges_e": {"Mg": 1.6, "Ru": -0.75, "Ga": 0.36}, "charges_of_unlike_sites_e": {"Ru1": -0.81, "Ru2": -0.63, "Ru3": -0.84, "Ga1": 0.27, "Ga2": 0.4}, "mean_basin_volumes_Å3": {"Mg": 5.2, "Ru": 17.6, "Ga": 12.3}}, "ground_state": {"method": "r²SCAN", "program": "our DFT code", "energy_above_hull_meV_per_atom": 0, "magnetic_order": "none"}, "run_times": {"this_property": ["Our DFT code, r²SCAN single point with Bader charges (12 atoms, 540 k-points): 48 s on 4 vCPUs (AMD EPYC)."]}}